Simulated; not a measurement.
{"formula": "Ba7Ga4Sb9", "space_group": "Pmmn", "property": "Mössbauer parameters", "of": {"nucleus": "121Sb"}, "method": {"name": "r²SCAN+rVV10", "program": "dft", "known_error": "In our tests its isomer shifts missed 16 measured ones by 0.5 mm/s on average, and its quadrupole couplings missed 83 measured ones of various elements, three of them Sb's, by 10% in the median."}, "notes": ["The parameters are for atoms at rest. Velocities are for the γ ray of 37.13 keV. The coupling is eQVzz, for the ground level's tabulated quadrupole moment Q of −543 mb (Stone, IAEA, INDC(NDS)-0833, 2021). A site's number counts its element's sites in the structure's order.", "The isomer shift is against InSb, from the density at the nucleus by a straight line that is fitted to the measured shifts of 16 sites. In our tests that line put InSb itself at +0.47 mm/s, and not at zero. How well it ranks similar crystals hasn't been tested.", "Spin–orbit coupling is left out, which can move the gradients at and beside Sb. In our tests it moved some heavy elements' by next to nothing, and Bi's in Bi₂Se₃ by over half.", "Where the asymmetry is near 1, the signs and Vzz's axis say little."], "caution": "Some of these results are doubtful; see the notes after them.", "structure": {"origin_choice": 2, "cell": {"a": 10.848, "b": 18.107, "c": 7.133}, "sites": [["Ba", "2a", 0.25, 0.25, 0.0784], ["Ba", "4e", 0.25, 0.5355, 0.0398], ["Ba", "8g", 0.0214, 0.626, 0.5427], ["Ga", "4e", 0.25, 0.1231, 0.7417], ["Ga", "4f", 0.5697, 0.25, 0.9425], ["Sb", "2a", 0.25, 0.25, 0.5452], ["Sb", "2b", 0.25, 0.75, 0.3271], ["Sb", "2b", 0.25, 0.75, 0.79], ["Sb", "4e", 0.25, 0.008, 0.52], ["Sb", "8g", 0.0402, 0.118, 0.9542]], "relaxed_in": "r²SCAN+rVV10", "starting_structure": "a calculated one from the Materials Project"}, "values": {"sites": {"Sb1": {"isomer_shift_mm_per_s": 0.65, "quadrupole_coupling_mm_per_s": 7.39, "Vzz_1e21_V_per_m2": 16.8, "asymmetry": 0.98}, "Sb2": {"isomer_shift_mm_per_s": -0.47, "quadrupole_coupling_mm_per_s": 13.84, "Vzz_1e21_V_per_m2": -31.6, "asymmetry": 0.74, "Vzz_axis": "along b"}, "Sb3": {"isomer_shift_mm_per_s": -0.46, "quadrupole_coupling_mm_per_s": 12.89, "Vzz_1e21_V_per_m2": -29.4, "asymmetry": 0.71, "Vzz_axis": "along b"}, "Sb4": {"isomer_shift_mm_per_s": 0.88, "quadrupole_coupling_mm_per_s": -9.73, "Vzz_1e21_V_per_m2": 22.2, "asymmetry": 0.11, "Vzz_axis": "towards a neighbouring Ga"}, "Sb5": {"isomer_shift_mm_per_s": 0.39, "quadrupole_coupling_mm_per_s": 11.05, "Vzz_1e21_V_per_m2": -25.2, "asymmetry": 0.67, "Vzz_axis": "at 88° to its shortest bond (to Ga)"}}, "mean_isomer_shift_mm_per_s": 0.34}, "ground_state": {"method": "r²SCAN+rVV10", "program": "dft", "energy_above_hull_meV_per_atom": 0, "magnetic_order": "none"}, "notes_on_the_results": {"notes": ["At Sb1 the asymmetry is so near 1 that the quadrupole coupling and Vzz have no sign.", "By Löwdin's projections, Sb2's valence shell holds 1.57 s and 3.59 p electrons, of which the p orbital along the axis of Vzz holds 1.45 electrons, and the two across it 1.07 each on average; Sb3's valence shell holds 1.57 s and 3.60 p electrons, of which the p orbital along the axis of Vzz holds 1.45 electrons, and the two across it 1.07 each on average; Sb5's valence shell holds 1.50 s and 3.66 p electrons, of which the p orbital along the axis of Vzz holds 1.42 electrons, and the two across it 1.12 each on average. These counts move charge from anions to cations, so they compare only between sites with like neighbours, and to about 0.03 electron. In our tests such counts followed large changes of a gradient, but not always those of about 10%. In a few test crystals an s electron was worth about −19 mm/s of shift, and a p electron +1."]}, "run_times": {"this_property": ["r²SCAN+rVV10 single point with electric field gradients, 2 runs (40 atoms): 51 s (40 k-points) and 86 s (80 k-points) on 16 vCPUs (AMD EPYC).", "r²SCAN+rVV10 single point (40 atoms, 60 k-points): 1.9 min on 16 vCPUs (AMD EPYC).", "Together these used 68 vCPU-minutes."]}}